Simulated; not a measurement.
{"material": "amorphous Y₀.₉Ti₀.₁O₁.₅₅ on GaN", "family": "amorphous insulators on GaN and silicon carbide", "design": {"channel": "GaN", "host": "Y", "guest": "Ti", "share": 0.1, "nitrogen": 0}, "what": "one periodic stack of amorphous Y₀.₉Ti₀.₁O₁.₅₅ and GaN(0001), with two interfaces", "formula": "Ga120Ti4Y36H18N120O71", "method": "Quenched from the melt with the learned potential PET-MAD, and partly relaxed in r²SCAN with the channel's inner planes held. The barriers use this stack's line-up, HSE06 edges for the channel, and dielectric-dependent PBE0 edges for the vibrating glass. The channel is two mirrored halves, whose backs are capped with hydrogen and face each other across a gap.", "check_against_measurements": {"summary": "Barriers for holes were compared with 18 photoemission values from three groups, mostly of simple oxides on GaN. A change of insulator within one group's values was 0.63 eV off, against 1.03 eV for predicting no change, but among the metal oxides alone it was hardly better than predicting no change. Barriers for electrons failed the same check (1.6 eV off, no better than no change), and oxynitrides, the interface's own dipole and the other properties are unchecked.", "properties": {"barrier for holes": {"bar": "missed, with an error in a change of 0.63 eV, where 0.5 was allowed and predicting no change gives 1.03", "least_change_taken_as_resolved": "0.65 eV"}}, "failed": {"barrier for electrons": "an error in a change of 1.63 eV, against a bar of 0.50 and 1.60 for predicting no change"}}, "known_limit": "Against 12 measured cases on GaN and SiC, ten of this method's conduction edges were within about 0.8 eV, as often high as low. MgO's was about 3 eV too low, and that of an oxide of Al and Ti 1.5 eV too high. So a change in the barrier for electrons between insulators was no better than predicting none.", "caveats": ["By our own rule, a cell is partly crystallised if its cations' strongest Bragg peak is over half a perfect crystal's. Glassy ones have 0.15 to 0.4 of it, and some lie between.", "The hybrid's gaps of these glasses can miss those of real films by about 2 eV either way. Silica's is 9.9 eV against a measured 8.9 (Afanas'ev and Stesmans, 2000), and MgO's barriers on GaN are 2.3 eV for holes and 0.1 for electrons, against a measured 1.2 and 2.8 (Supardan and colleagues, 2019)."], "quench_ps": 13.8, "partly_crystallised": false, "strongest_bragg_peak_of_the_cations": 0.333, "barriers_ev": {"electrons": 1.227, "holes": 1.363}, "r2scan_gap_at_one_k_point_ev": 2.195, "largest_force_left_ev_angstrom": 0.039, "structure_from_learned_potential": {"lattice_angstrom": [[9.567, 5.524, 0.0], [-9.567, 5.524, 0.0], [0.0, 0.0, 45.566]], "sites_fractional": [["Ga", 0.9982, 0.4969, 0.6087], ["Ga", 0.1686, 0.8349, 0.6146], ["Ga", 0.006, 0.9999, 0.6155], ["Ga", 0.1704, 0.3292, 0.6139], ["Ga", 0.3303, 0.6587, 0.6149], ["Ga", 0.3549, 0.1737, 0.6165], ["Ga", 0.5008, 0.4995, 0.6143], ["Ga", 0.6713, 0.835, 0.616], ["Ga", 0.4985, 0.9937, 0.6182], ["Ga", 0.6448, 0.3163, 0.6175], ["Ga", 0.8377, 0.6679, 0.6158], ["Ga", 0.8334, 0.1648, 0.6191], ["N", 0.1648, 0.665, 0.6006], ["N", 0.3379, 0.9998, 0.602], ["N", 0.1778, 0.164, 0.602], ["N", 0.3339, 0.4973, 0.6002], ["N", 0.4992, 0.8281, 0.6021], ["N", 0.5028, 0.3402, 0.5985], ["N", 0.6701, 0.6675, 0.6018], ["N", 0.8387, 0.0037, 0.6023], ["N", 0.666, 0.1615, 0.6035], ["N", 0.8247, 0.4896, 0.6042], ["N", 0.002, 0.8319, 0.6006], ["N", 0.9989, 0.3293, 0.6021], ["Ga", 0.1681, 0.6681, 0.5577], ["Ga", 0.3348, 0.0009, 0.5591], ["Ga", 0.1689, 0.1656, 0.5591], ["Ga", 0.3339, 0.4998, 0.5581], ["Ga", 0.5004, 0.8333, 0.5593], ["Ga", 0.4998, 0.3339, 0.5573], ["Ga", 0.6668, 0.667, 0.559], ["Ga", 0.834, 0.0006, 0.5594], ["Ga", 0.6666, 0.1656, 0.56], ["Ga", 0.8296, 0.4983, 0.5589], ["Ga", 0.0003, 0.8335, 0.5584], ["Ga", 0.9992, 0.3304, 0.5583], ["N", 0.0, 0.5, 0.5447], ["N", 0.1667, 0.8333, 0.5447], ["N", 0.0, 0.0, 0.5447], ["N", 0.1667, 0.3333, 0.5447], ["N", 0.3333, 0.6667, 0.5447], ["N", 0.3333, 0.1667, 0.5447], ["N", 0.5, 0.5, 0.5447], ["N", 0.6667, 0.8333, 0.5447], ["N", 0.5, 0.0, 0.5447], ["N", 0.6667, 0.3333, 0.5447], ["N", 0.8333, 0.6667, 0.5447], ["N", 0.8333, 0.1667, 0.5447], ["Ga", 0.0, 0.5, 0.5018], ["Ga", 0.1667, 0.8333, 0.5018], ["Ga", 0.0, 0.0, 0.5018], ["Ga", 0.1667, 0.3333, 0.5018], ["Ga", 0.3333, 0.6667, 0.5018], ["Ga", 0.3333, 0.1667, 0.5018], ["Ga", 0.5, 0.5, 0.5018], ["Ga", 0.6667, 0.8333, 0.5018], ["Ga", 0.5, 0.0, 0.5018], ["Ga", 0.6667, 0.3333, 0.5018], ["Ga", 0.8333, 0.6667, 0.5018], ["Ga", 0.8333, 0.1667, 0.5018], ["N", 0.1667, 0.6667, 0.4877], ["N", 0.3333, 1.0, 0.4877], ["N", 0.1667, 0.1667, 0.4877], ["N", 0.3333, 0.5, 0.4877], ["N", 0.5, 0.8333, 0.4877], ["N", 0.5, 0.3333, 0.4877], ["N", 0.6667, 0.6667, 0.4877], ["N", 0.8333, 1.0, 0.4877], ["N", 0.6667, 0.1667, 0.4877], ["N", 0.8333, 0.5, 0.4877], ["N", 0.0, 0.8333, 0.4877], ["N", 1.0, 0.3333, 0.4877], ["Ga", 0.1667, 0.6667, 0.4448], ["Ga", 0.3333, 1.0, 0.4448], ["Ga", 0.1667, 0.1667, 0.4448], ["Ga", 0.3333, 0.5, 0.4448], ["Ga", 0.5, 0.8333, 0.4448], ["Ga", 0.5, 0.3333, 0.4448], ["Ga", 0.6667, 0.6667, 0.4448], ["Ga", 0.8333, 1.0, 0.4448], ["Ga", 0.6667, 0.1667, 0.4448], ["Ga", 0.8333, 0.5, 0.4448], ["Ga", 0.0, 0.8333, 0.4448], ["Ga", 1.0, 0.3333, 0.4448], ["N", 0.0, 0.5, 0.4307], ["N", 0.1667, 0.8333, 0.4307], ["N", 0.0, 0.0, 0.4307], ["N", 0.1667, 0.3333, 0.4307], ["N", 0.3333, 0.6667, 0.4307], ["N", 0.3333, 0.1667, 0.4307], ["N", 0.5, 0.5, 0.4307], ["N", 0.6667, 0.8333, 0.4307], ["N", 0.5, 0.0, 0.4307], ["N", 0.6667, 0.3333, 0.4307], ["N", 0.8333, 0.6667, 0.4307], ["N", 0.8333, 0.1667, 0.4307], ["Ga", 0.0, 0.5, 0.3878], ["Ga", 0.1667, 0.8333, 0.3878], ["Ga", 0.0, 0.0, 0.3878], ["Ga", 0.1667, 0.3333, 0.3878], ["Ga", 0.3333, 0.6667, 0.3878], ["Ga", 0.3333, 0.1667, 0.3878], ["Ga", 0.5, 0.5, 0.3878], ["Ga", 0.6667, 0.8333, 0.3878], ["Ga", 0.5, 0.0, 0.3878], ["Ga", 0.6667, 0.3333, 0.3878], ["Ga", 0.8333, 0.6667, 0.3878], ["Ga", 0.8333, 0.1667, 0.3878], ["N", 0.1667, 0.6667, 0.3737], ["N", 0.3333, 1.0, 0.3737], ["N", 0.1667, 0.1667, 0.3737], ["N", 0.3333, 0.5, 0.3737], ["N", 0.5, 0.8333, 0.3737], ["N", 0.5, 0.3333, 0.3737], ["N", 0.6667, 0.6667, 0.3737], ["N", 0.8333, 1.0, 0.3737], ["N", 0.6667, 0.1667, 0.3737], ["N", 0.8333, 0.5, 0.3737], ["N", 0.0, 0.8333, 0.3737], ["N", 1.0, 0.3333, 0.3737], ["H", 0.3333, 1.0, 0.3513], ["H", 0.1667, 0.1667, 0.3513], ["H", 0.3333, 0.5, 0.3513], ["H", 0.5, 0.8333, 0.3513], ["H", 0.6667, 0.6667, 0.3513], ["H", 0.6667, 0.1667, 0.3513], ["H", 0.8333, 0.5, 0.3513], ["H", 0.0, 0.8333, 0.3513], ["H", 1.0, 0.3333, 0.3513], ["Ga", 0.9992, 0.5141, 0.9997], ["Ga", 0.1722, 0.8395, 0.9991], ["Ga", 0.0034, 0.9964, 0.9987], ["Ga", 0.1588, 0.3385, 0.0012], ["Ga", 0.3406, 0.6677, 0.9992], ["Ga", 0.3354, 0.1788, 0.9982], ["Ga", 0.4963, 0.5009, 0.0011], ["Ga", 0.6739, 0.8486, 0.0011], ["Ga", 0.4981, 0.9986, 0.0009], ["Ga", 0.6645, 0.3317, 0.0007], ["Ga", 0.816, 0.6614, 0.0005], ["Ga", 0.834, 0.1754, 0.9994], ["N", 0.1734, 0.673, 0.013], ["N", 0.3333, 0.0088, 0.0132], ["N", 0.1639, 0.1695, 0.013], ["N", 0.3297, 0.4993, 0.015], ["N", 0.5016, 0.8352, 0.0151], ["N", 0.5007, 0.3368, 0.0146], ["N", 0.6599, 0.673, 0.015], ["N", 0.8444, 0.0121, 0.0139], ["N", 0.665, 0.1655, 0.0145], ["N", 0.8286, 0.502, 0.0143], ["N", 0.996, 0.8266, 0.0128], ["N", 0.9946, 0.3435, 0.0145], ["Ga", 0.1681, 0.6675, 0.0563], ["Ga", 0.3334, 0.0016, 0.0564], ["Ga", 0.1664, 0.1668, 0.0563], ["Ga", 0.3331, 0.5003, 0.0572], ["Ga", 0.5001, 0.8331, 0.0573], ["Ga", 0.4998, 0.3333, 0.057], ["Ga", 0.6657, 0.6675, 0.0574], ["Ga", 0.8355, 0.0022, 0.0568], ["Ga", 0.6668, 0.1663, 0.057], ["Ga", 0.8329, 0.5001, 0.057], ["Ga", 0.9995, 0.8323, 0.0563], ["Ga", 0.9988, 0.3344, 0.057], ["N", 0.0, 0.5, 0.071], ["N", 0.1667, 0.8333, 0.071], ["N", 0.0, 0.0, 0.071], ["N", 0.1667, 0.3333, 0.071], ["N", 0.3333, 0.6667, 0.071], ["N", 0.3333, 0.1667, 0.071], ["N", 0.5, 0.5, 0.071], ["N", 0.6667, 0.8333, 0.071], ["N", 0.5, 0.0, 0.071], ["N", 0.6667, 0.3333, 0.071], ["N", 0.8333, 0.6667, 0.071], ["N", 0.8333, 0.1667, 0.071], ["Ga", 0.0, 0.5, 0.114], ["Ga", 0.1667, 0.8333, 0.114], ["Ga", 0.0, 0.0, 0.114], ["Ga", 0.1667, 0.3333, 0.114], ["Ga", 0.3333, 0.6667, 0.114], ["Ga", 0.3333, 0.1667, 0.114], ["Ga", 0.5, 0.5, 0.114], ["Ga", 0.6667, 0.8333, 0.114], ["Ga", 0.5, 0.0, 0.114], ["Ga", 0.6667, 0.3333, 0.114], ["Ga", 0.8333, 0.6667, 0.114], ["Ga", 0.8333, 0.1667, 0.114], ["N", 0.1667, 0.6667, 0.128], ["N", 0.3333, 1.0, 0.128], ["N", 0.1667, 0.1667, 0.128], ["N", 0.3333, 0.5, 0.128], ["N", 0.5, 0.8333, 0.128], ["N", 0.5, 0.3333, 0.128], ["N", 0.6667, 0.6667, 0.128], ["N", 0.8333, 1.0, 0.128], ["N", 0.6667, 0.1667, 0.128], ["N", 0.8333, 0.5, 0.128], ["N", 0.0, 0.8333, 0.128], ["N", 1.0, 0.3333, 0.128], ["Ga", 0.1667, 0.6667, 0.171], ["Ga", 0.3333, 1.0, 0.171], ["Ga", 0.1667, 0.1667, 0.171], ["Ga", 0.3333, 0.5, 0.171], ["Ga", 0.5, 0.8333, 0.171], ["Ga", 0.5, 0.3333, 0.171], ["Ga", 0.6667, 0.6667, 0.171], ["Ga", 0.8333, 1.0, 0.171], ["Ga", 0.6667, 0.1667, 0.171], ["Ga", 0.8333, 0.5, 0.171], ["Ga", 0.0, 0.8333, 0.171], ["Ga", 1.0, 0.3333, 0.171], ["N", 0.0, 0.5, 0.185], ["N", 0.1667, 0.8333, 0.185], ["N", 0.0, 0.0, 0.185], ["N", 0.1667, 0.3333, 0.185], ["N", 0.3333, 0.6667, 0.185], ["N", 0.3333, 0.1667, 0.185], ["N", 0.5, 0.5, 0.185], ["N", 0.6667, 0.8333, 0.185], ["N", 0.5, 0.0, 0.185], ["N", 0.6667, 0.3333, 0.185], ["N", 0.8333, 0.6667, 0.185], ["N", 0.8333, 0.1667, 0.185], ["Ga", 0.0, 0.5, 0.228], ["Ga", 0.1667, 0.8333, 0.228], ["Ga", 0.0, 0.0, 0.228], ["Ga", 0.1667, 0.3333, 0.228], ["Ga", 0.3333, 0.6667, 0.228], ["Ga", 0.3333, 0.1667, 0.228], ["Ga", 0.5, 0.5, 0.228], ["Ga", 0.6667, 0.8333, 0.228], ["Ga", 0.5, 0.0, 0.228], ["Ga", 0.6667, 0.3333, 0.228], ["Ga", 0.8333, 0.6667, 0.228], ["Ga", 0.8333, 0.1667, 0.228], ["N", 0.1667, 0.6667, 0.242], ["N", 0.3333, 1.0, 0.242], ["N", 0.1667, 0.1667, 0.242], ["N", 0.3333, 0.5, 0.242], ["N", 0.5, 0.8333, 0.242], ["N", 0.5, 0.3333, 0.242], ["N", 0.6667, 0.6667, 0.242], ["N", 0.8333, 1.0, 0.242], ["N", 0.6667, 0.1667, 0.242], ["N", 0.8333, 0.5, 0.242], ["N", 0.0, 0.8333, 0.242], ["N", 1.0, 0.3333, 0.242], ["H", 0.3333, 1.0, 0.2644], ["H", 0.1667, 0.1667, 0.2644], ["H", 0.3333, 0.5, 0.2644], ["H", 0.5, 0.8333, 0.2644], ["H", 0.6667, 0.6667, 0.2644], ["H", 0.6667, 0.1667, 0.2644], ["H", 0.8333, 0.5, 0.2644], ["H", 0.0, 0.8333, 0.2644], ["H", 1.0, 0.3333, 0.2644], ["Y", 0.8352, 0.5634, 0.7302], ["Y", 0.9994, 0.7975, 0.8017], ["O", 0.2871, 0.6159, 0.6539], ["O", 0.2249, 0.6173, 0.7611], ["O", 0.7964, 0.6068, 0.8987], ["O", 0.4461, 0.2048, 0.7538], ["O", 0.1358, 0.3654, 0.9622], ["O", 0.4832, 0.6798, 0.7014], ["Y", 0.2845, 0.4492, 0.801], ["O", 0.0545, 0.6208, 0.8195], ["O", 0.6993, 0.4654, 0.8407], ["Y", 0.0486, 0.6615, 0.8674], ["O", 0.0982, 0.1803, 0.9116], ["Y", 0.5286, 0.2845, 0.697], ["O", 0.9532, 0.4487, 0.8863], ["O", 0.3673, 0.6473, 0.8237], ["Y", 0.2217, 0.0473, 0.9287], ["O", 0.6325, 0.1453, 0.7142], ["O", 0.0624, 0.1316, 0.8443], ["O", 0.7624, 0.4172, 0.692], ["O", 0.4861, 0.4953, 0.961], ["Y", 0.6274, 0.4488, 0.9301], ["Y", 0.0451, 0.297, 0.874], ["Y", 0.3858, 0.6103, 0.8731], ["O", 0.0888, 0.8346, 0.9005], ["O", 0.3095, 0.2684, 0.7023], ["O", 0.3759, 0.6725, 0.9591], ["Y", 0.735, 0.2901, 0.8636], ["O", 0.1806, 0.8333, 0.6546], ["O", 0.8413, 0.753, 0.7133], ["Ti", 0.7226, 0.616, 0.8628], ["O", 0.0148, 0.964, 0.9577], ["O", 0.2771, 0.2459, 0.8003], ["O", 0.2483, 0.1155, 0.8783], ["O", 0.4877, 0.9498, 0.6578], ["O", 0.1738, 0.9044, 0.8361], ["O", 0.6241, 0.2917, 0.9015], ["O", 0.0508, 0.3312, 0.7805], ["Y", 0.8947, 0.0483, 0.9349], ["Y", 0.2817, 0.7844, 0.8151], ["Y", 0.3742, 0.0136, 0.8665], ["O", 0.386, 0.886, 0.7261], ["O", 0.8278, 0.1652, 0.66], ["Y", 0.5451, 0.3514, 0.8001], ["O", 0.8334, 0.9004, 0.8982], ["Ti", 0.1154, 0.4337, 0.7458], ["O", 0.1924, 0.8576, 0.7745], ["O", 0.8929, 0.7456, 0.8465], ["O", 0.8381, 0.1973, 0.9581], ["O", 0.5082, 0.5353, 0.791], ["Y", 0.511, 0.5972, 0.7438], ["Y", 0.5456, 0.079, 0.7599], ["O", 0.4393, 0.2157, 0.8376], ["Y", 0.3114, 0.7841, 0.6801], ["Y", 0.3393, 0.8153, 0.9321], ["O", 0.7582, 0.9559, 0.8276], ["Y", 0.0172, 0.9476, 0.8713], ["O", 0.9142, 0.2917, 0.8339], ["O", 0.7131, 0.8884, 0.9616], ["O", 0.1635, 0.3143, 0.6531], ["O", 0.2802, 0.385, 0.8501], ["Y", 0.2459, 0.1836, 0.7488], ["O", 0.8557, 0.6854, 0.6555], ["O", 0.4895, 0.5193, 0.9044], ["Ti", 0.2249, 0.7735, 0.7447], ["O", 0.6874, 0.8402, 0.6563], ["Y", 0.9042, 0.4308, 0.7946], ["O", 0.4985, 0.4873, 0.655], ["Y", 0.6858, 0.9452, 0.8732], ["O", 0.5087, 0.8004, 0.9035], ["O", 0.8525, 0.0762, 0.7143], ["O", 0.6109, 0.6931, 0.8535], ["Y", 0.0285, 0.8431, 0.6833], ["O", 0.9871, 0.9832, 0.782], ["Y", 0.8697, 0.9233, 0.7415], ["O", 0.5878, 0.0652, 0.8597], ["O", 0.1844, 0.851, 0.9579], ["O", 0.9928, 0.5578, 0.9589], ["O", 0.8558, 0.6006, 0.7772], ["O", 0.6836, 0.2676, 0.7886], ["Y", 0.3208, 0.4646, 0.6818], ["O", 0.6572, 0.315, 0.9608], ["Y", 0.0558, 0.1573, 0.6863], ["Y", 0.9932, 0.3985, 0.9338], ["O", 0.604, 0.4973, 0.72], ["O", 0.3963, 0.0182, 0.9132], ["O", 0.4939, 0.9737, 0.9614], ["O", 0.821, 0.1593, 0.8983], ["O", 0.0234, 0.9996, 0.6554], ["Y", 0.628, 0.1444, 0.9327], ["O", 0.1973, 0.4735, 0.903], ["O", 0.1013, 0.7172, 0.7139], ["O", 0.9374, 0.4292, 0.7436], ["O", 0.5003, 0.2221, 0.6477], ["O", 0.2799, 0.7602, 0.8671], ["Y", 0.6706, 0.6566, 0.6785], ["O", 0.7653, 0.6412, 0.9601], ["O", 0.4813, 0.9044, 0.7918], ["O", 0.3312, 0.2133, 0.9579], ["O", 0.2824, 0.4151, 0.7498], ["Ti", 0.2733, 0.217, 0.8429], ["Y", 0.5865, 0.7796, 0.8058], ["Y", 0.936, 0.125, 0.8085], ["O", 0.0939, 0.3724, 0.7075], ["Y", 0.9636, 0.7349, 0.9398], ["O", 0.0825, 0.0187, 0.7188], ["Y", 0.5751, 0.7037, 0.9385], ["Y", 0.8524, 0.293, 0.7016], ["O", 0.6602, 0.8039, 0.7604], ["Y", 0.6557, 0.9745, 0.6862], ["Y", 0.2913, 0.3781, 0.9328]]}, "structure_after_r2scan": {"lattice_angstrom": [[9.567, 5.524, 0.0], [-9.567, 5.524, 0.0], [0.0, 0.0, 45.566]], "sites_fractional": [["Ga", 0.9987, 0.4967, 0.6091], ["Ga", 0.1687, 0.8342, 0.6151], ["Ga", 0.0056, 0.9992, 0.6158], ["Ga", 0.1699, 0.3285, 0.6142], ["Ga", 0.3298, 0.6578, 0.6152], ["Ga", 0.3543, 0.1731, 0.6168], ["Ga", 0.5001, 0.4985, 0.6143], ["Ga", 0.671, 0.8337, 0.6159], ["Ga", 0.4983, 0.9927, 0.6183], ["Ga", 0.644, 0.3152, 0.6178], ["Ga", 0.8371, 0.6665, 0.616], ["Ga", 0.8332, 0.1647, 0.6189], ["N", 0.1652, 0.665, 0.6008], ["N", 0.3378, 0.9993, 0.6022], ["N", 0.1772, 0.1633, 0.6022], ["N", 0.3333, 0.4966, 0.6003], ["N", 0.499, 0.8272, 0.6022], ["N", 0.5023, 0.3388, 0.5986], ["N", 0.67, 0.6666, 0.6018], ["N", 0.8386, 0.0031, 0.6024], ["N", 0.6654, 0.1609, 0.6035], ["N", 0.8247, 0.4888, 0.6041], ["N", 0.0021, 0.8311, 0.601], ["N", 0.999, 0.329, 0.602], ["Ga", 0.1682, 0.6682, 0.5579], ["Ga", 0.3348, 0.0009, 0.5593], ["Ga", 0.169, 0.1656, 0.5593], ["Ga", 0.3339, 0.4999, 0.5583], ["Ga", 0.5003, 0.8331, 0.5594], ["Ga", 0.4998, 0.3339, 0.5575], ["Ga", 0.6668, 0.667, 0.5591], ["Ga", 0.8341, 0.0007, 0.5595], ["Ga", 0.6664, 0.1655, 0.56], ["Ga", 0.8294, 0.4981, 0.5591], ["Ga", 0.0003, 0.8335, 0.5587], ["Ga", 0.9993, 0.3305, 0.5584], ["N", 0.0, 0.5, 0.5447], ["N", 0.1667, 0.8333, 0.5447], ["N", 0.0, 0.0, 0.5447], ["N", 0.1667, 0.3333, 0.5447], ["N", 0.3333, 0.6667, 0.5447], ["N", 0.3333, 0.1667, 0.5447], ["N", 0.5, 0.5, 0.5447], ["N", 0.6667, 0.8333, 0.5447], ["N", 0.5, 0.0, 0.5447], ["N", 0.6667, 0.3333, 0.5447], ["N", 0.8333, 0.6667, 0.5447], ["N", 0.8333, 0.1667, 0.5447], ["Ga", 0.0, 0.5, 0.5018], ["Ga", 0.1667, 0.8333, 0.5018], ["Ga", 0.0, 0.0, 0.5018], ["Ga", 0.1667, 0.3333, 0.5018], ["Ga", 0.3333, 0.6667, 0.5018], ["Ga", 0.3333, 0.1667, 0.5018], ["Ga", 0.5, 0.5, 0.5018], ["Ga", 0.6667, 0.8333, 0.5018], ["Ga", 0.5, 0.0, 0.5018], ["Ga", 0.6667, 0.3333, 0.5018], ["Ga", 0.8333, 0.6667, 0.5018], ["Ga", 0.8333, 0.1667, 0.5018], ["N", 0.1667, 0.6667, 0.4877], ["N", 0.3333, 1.0, 0.4877], ["N", 0.1667, 0.1667, 0.4877], ["N", 0.3333, 0.5, 0.4877], ["N", 0.5, 0.8333, 0.4877], ["N", 0.5, 0.3333, 0.4877], ["N", 0.6667, 0.6667, 0.4877], ["N", 0.8333, 1.0, 0.4877], ["N", 0.6667, 0.1667, 0.4877], ["N", 0.8333, 0.5, 0.4877], ["N", 0.0, 0.8333, 0.4877], ["N", 1.0, 0.3333, 0.4877], ["Ga", 0.1667, 0.6667, 0.4448], ["Ga", 0.3333, 1.0, 0.4448], ["Ga", 0.1667, 0.1667, 0.4448], ["Ga", 0.3333, 0.5, 0.4448], ["Ga", 0.5, 0.8333, 0.4448], ["Ga", 0.5, 0.3333, 0.4448], ["Ga", 0.6667, 0.6667, 0.4448], ["Ga", 0.8333, 1.0, 0.4448], ["Ga", 0.6667, 0.1667, 0.4448], ["Ga", 0.8333, 0.5, 0.4448], ["Ga", 0.0, 0.8333, 0.4448], ["Ga", 1.0, 0.3333, 0.4448], ["N", 0.0, 0.5, 0.4307], ["N", 0.1667, 0.8333, 0.4307], ["N", 0.0, 0.0, 0.4307], ["N", 0.1667, 0.3333, 0.4307], ["N", 0.3333, 0.6667, 0.4307], ["N", 0.3333, 0.1667, 0.4307], ["N", 0.5, 0.5, 0.4307], ["N", 0.6667, 0.8333, 0.4307], ["N", 0.5, 0.0, 0.4307], ["N", 0.6667, 0.3333, 0.4307], ["N", 0.8333, 0.6667, 0.4307], ["N", 0.8333, 0.1667, 0.4307], ["Ga", 0.0, 0.5, 0.3878], ["Ga", 0.1667, 0.8333, 0.3878], ["Ga", 0.0, 0.0, 0.3878], ["Ga", 0.1667, 0.3333, 0.3878], ["Ga", 0.3333, 0.6667, 0.3878], ["Ga", 0.3333, 0.1667, 0.3878], ["Ga", 0.5, 0.5, 0.3878], ["Ga", 0.6667, 0.8333, 0.3878], ["Ga", 0.5, 0.0, 0.3878], ["Ga", 0.6667, 0.3333, 0.3878], ["Ga", 0.8333, 0.6667, 0.3878], ["Ga", 0.8333, 0.1667, 0.3878], ["N", 0.1667, 0.6667, 0.3737], ["N", 0.3333, 1.0, 0.3737], ["N", 0.1667, 0.1667, 0.3737], ["N", 0.3333, 0.5, 0.3737], ["N", 0.5, 0.8333, 0.3737], ["N", 0.5, 0.3333, 0.3737], ["N", 0.6667, 0.6667, 0.3737], ["N", 0.8333, 1.0, 0.3737], ["N", 0.6667, 0.1667, 0.3737], ["N", 0.8333, 0.5, 0.3737], ["N", 0.0, 0.8333, 0.3737], ["N", 1.0, 0.3333, 0.3737], ["H", 0.3333, 1.0, 0.3513], ["H", 0.1667, 0.1667, 0.3513], ["H", 0.3333, 0.5, 0.3513], ["H", 0.5, 0.8333, 0.3513], ["H", 0.6667, 0.6667, 0.3513], ["H", 0.6667, 0.1667, 0.3513], ["H", 0.8333, 0.5, 0.3513], ["H", 0.0, 0.8333, 0.3513], ["H", 1.0, 0.3333, 0.3513], ["Ga", 0.9991, 0.5129, 0.9996], ["Ga", 0.1719, 0.8384, 0.9991], ["Ga", 0.0039, 0.9953, 0.9989], ["Ga", 0.1582, 0.3371, 0.0011], ["Ga", 0.3401, 0.6669, 0.9994], ["Ga", 0.3356, 0.1779, 0.9982], ["Ga", 0.4957, 0.4997, 0.0013], ["Ga", 0.6739, 0.8476, 0.0011], ["Ga", 0.4977, 0.9976, 0.0009], ["Ga", 0.6643, 0.3304, 0.0007], ["Ga", 0.8157, 0.6599, 0.0007], ["Ga", 0.8335, 0.1744, 0.9995], ["N", 0.1731, 0.6722, 0.013], ["N", 0.3331, 0.008, 0.0132], ["N", 0.1643, 0.1688, 0.013], ["N", 0.329, 0.4981, 0.0149], ["N", 0.5018, 0.8345, 0.0151], ["N", 0.5009, 0.336, 0.0146], ["N", 0.6597, 0.672, 0.015], ["N", 0.8446, 0.0113, 0.0138], ["N", 0.6647, 0.1643, 0.0146], ["N", 0.8287, 0.5009, 0.0143], ["N", 0.9958, 0.8254, 0.0129], ["N", 0.9946, 0.3428, 0.0144], ["Ga", 0.168, 0.6674, 0.0563], ["Ga", 0.3334, 0.0016, 0.0564], ["Ga", 0.1665, 0.1668, 0.0562], ["Ga", 0.3329, 0.5001, 0.0572], ["Ga", 0.5001, 0.8331, 0.0572], ["Ga", 0.4998, 0.3332, 0.057], ["Ga", 0.6655, 0.6674, 0.0573], ["Ga", 0.8356, 0.0022, 0.0567], ["Ga", 0.6666, 0.1661, 0.057], ["Ga", 0.8328, 0.4999, 0.057], ["Ga", 0.9995, 0.832, 0.0564], ["Ga", 0.9988, 0.3345, 0.0569], ["N", 0.0, 0.5, 0.071], ["N", 0.1667, 0.8333, 0.071], ["N", 0.0, 0.0, 0.071], ["N", 0.1667, 0.3333, 0.071], ["N", 0.3333, 0.6667, 0.071], ["N", 0.3333, 0.1667, 0.071], ["N", 0.5, 0.5, 0.071], ["N", 0.6667, 0.8333, 0.071], ["N", 0.5, 0.0, 0.071], ["N", 0.6667, 0.3333, 0.071], ["N", 0.8333, 0.6667, 0.071], ["N", 0.8333, 0.1667, 0.071], ["Ga", 0.0, 0.5, 0.114], ["Ga", 0.1667, 0.8333, 0.114], ["Ga", 0.0, 0.0, 0.114], ["Ga", 0.1667, 0.3333, 0.114], ["Ga", 0.3333, 0.6667, 0.114], ["Ga", 0.3333, 0.1667, 0.114], ["Ga", 0.5, 0.5, 0.114], ["Ga", 0.6667, 0.8333, 0.114], ["Ga", 0.5, 0.0, 0.114], ["Ga", 0.6667, 0.3333, 0.114], ["Ga", 0.8333, 0.6667, 0.114], ["Ga", 0.8333, 0.1667, 0.114], ["N", 0.1667, 0.6667, 0.128], ["N", 0.3333, 1.0, 0.128], ["N", 0.1667, 0.1667, 0.128], ["N", 0.3333, 0.5, 0.128], ["N", 0.5, 0.8333, 0.128], ["N", 0.5, 0.3333, 0.128], ["N", 0.6667, 0.6667, 0.128], ["N", 0.8333, 1.0, 0.128], ["N", 0.6667, 0.1667, 0.128], ["N", 0.8333, 0.5, 0.128], ["N", 0.0, 0.8333, 0.128], ["N", 1.0, 0.3333, 0.128], ["Ga", 0.1667, 0.6667, 0.171], ["Ga", 0.3333, 1.0, 0.171], ["Ga", 0.1667, 0.1667, 0.171], ["Ga", 0.3333, 0.5, 0.171], ["Ga", 0.5, 0.8333, 0.171], ["Ga", 0.5, 0.3333, 0.171], ["Ga", 0.6667, 0.6667, 0.171], ["Ga", 0.8333, 1.0, 0.171], ["Ga", 0.6667, 0.1667, 0.171], ["Ga", 0.8333, 0.5, 0.171], ["Ga", 0.0, 0.8333, 0.171], ["Ga", 1.0, 0.3333, 0.171], ["N", 0.0, 0.5, 0.185], ["N", 0.1667, 0.8333, 0.185], ["N", 0.0, 0.0, 0.185], ["N", 0.1667, 0.3333, 0.185], ["N", 0.3333, 0.6667, 0.185], ["N", 0.3333, 0.1667, 0.185], ["N", 0.5, 0.5, 0.185], ["N", 0.6667, 0.8333, 0.185], ["N", 0.5, 0.0, 0.185], ["N", 0.6667, 0.3333, 0.185], ["N", 0.8333, 0.6667, 0.185], ["N", 0.8333, 0.1667, 0.185], ["Ga", 0.0, 0.5, 0.228], ["Ga", 0.1667, 0.8333, 0.228], ["Ga", 0.0, 0.0, 0.228], ["Ga", 0.1667, 0.3333, 0.228], ["Ga", 0.3333, 0.6667, 0.228], ["Ga", 0.3333, 0.1667, 0.228], ["Ga", 0.5, 0.5, 0.228], ["Ga", 0.6667, 0.8333, 0.228], ["Ga", 0.5, 0.0, 0.228], ["Ga", 0.6667, 0.3333, 0.228], ["Ga", 0.8333, 0.6667, 0.228], ["Ga", 0.8333, 0.1667, 0.228], ["N", 0.1667, 0.6667, 0.242], ["N", 0.3333, 1.0, 0.242], ["N", 0.1667, 0.1667, 0.242], ["N", 0.3333, 0.5, 0.242], ["N", 0.5, 0.8333, 0.242], ["N", 0.5, 0.3333, 0.242], ["N", 0.6667, 0.6667, 0.242], ["N", 0.8333, 1.0, 0.242], ["N", 0.6667, 0.1667, 0.242], ["N", 0.8333, 0.5, 0.242], ["N", 0.0, 0.8333, 0.242], ["N", 1.0, 0.3333, 0.242], ["H", 0.3333, 1.0, 0.2644], ["H", 0.1667, 0.1667, 0.2644], ["H", 0.3333, 0.5, 0.2644], ["H", 0.5, 0.8333, 0.2644], ["H", 0.6667, 0.6667, 0.2644], ["H", 0.6667, 0.1667, 0.2644], ["H", 0.8333, 0.5, 0.2644], ["H", 0.0, 0.8333, 0.2644], ["H", 1.0, 0.3333, 0.2644], ["Y", 0.834, 0.5599, 0.7301], ["Y", 0.9921, 0.7896, 0.8021], ["O", 0.2858, 0.6157, 0.6541], ["O", 0.2188, 0.6156, 0.7617], ["O", 0.7948, 0.6048, 0.8989], ["O", 0.4466, 0.2021, 0.7512], ["O", 0.1324, 0.3567, 0.9618], ["O", 0.4818, 0.6803, 0.7018], ["Y", 0.2852, 0.444, 0.8012], ["O", 0.0468, 0.6137, 0.8196], ["O", 0.6967, 0.4619, 0.841], ["Y", 0.0453, 0.6576, 0.8674], ["O", 0.0991, 0.1742, 0.9113], ["Y", 0.5262, 0.2794, 0.6982], ["O", 0.9533, 0.4456, 0.8863], ["O", 0.3649, 0.642, 0.8236], ["Y", 0.2203, 0.0438, 0.9285], ["O", 0.6328, 0.1375, 0.7146], ["O", 0.0623, 0.1283, 0.844], ["O", 0.7587, 0.4098, 0.6932], ["O", 0.4844, 0.4924, 0.9612], ["Y", 0.6276, 0.4464, 0.9304], ["Y", 0.0455, 0.2922, 0.8739], ["Y", 0.3847, 0.6055, 0.873], ["O", 0.0871, 0.8308, 0.9004], ["O", 0.3063, 0.2669, 0.7024], ["O", 0.3742, 0.6707, 0.9594], ["Y", 0.7364, 0.2879, 0.8638], ["O", 0.1806, 0.8309, 0.6552], ["O", 0.838, 0.75, 0.7134], ["Ti", 0.7193, 0.6122, 0.8632], ["O", 0.0151, 0.962, 0.9579], ["O", 0.2826, 0.2432, 0.7996], ["O", 0.2485, 0.1103, 0.8777], ["O", 0.4885, 0.949, 0.6579], ["O", 0.1691, 0.8967, 0.8361], ["O", 0.6299, 0.2925, 0.902], ["O", 0.051, 0.3259, 0.7805], ["Y", 0.8953, 0.0463, 0.9351], ["Y", 0.2744, 0.7745, 0.8146], ["Y", 0.3733, 0.0073, 0.8661], ["O", 0.3756, 0.8831, 0.7268], ["O", 0.8267, 0.1653, 0.6598], ["Y", 0.5473, 0.3508, 0.8005], ["O", 0.8345, 0.8987, 0.8986], ["Ti", 0.1159, 0.4316, 0.7462], ["O", 0.1843, 0.8514, 0.775], ["O", 0.8896, 0.7417, 0.8469], ["O", 0.8357, 0.1931, 0.9584], ["O", 0.5094, 0.5344, 0.7911], ["Y", 0.5124, 0.5976, 0.7441], ["Y", 0.5398, 0.072, 0.7596], ["O", 0.4403, 0.2106, 0.8375], ["Y", 0.314, 0.7847, 0.6807], ["Y", 0.3382, 0.812, 0.932], ["O", 0.7562, 0.9533, 0.828], ["Y", 0.0165, 0.9442, 0.8711], ["O", 0.9138, 0.2876, 0.8338], ["O", 0.7128, 0.8834, 0.9615], ["O", 0.1636, 0.3137, 0.6533], ["O", 0.282, 0.3802, 0.85], ["Y", 0.2466, 0.1823, 0.7487], ["O", 0.8525, 0.6799, 0.6557], ["O", 0.4889, 0.516, 0.9044], ["Ti", 0.2142, 0.7681, 0.7448], ["O", 0.6876, 0.8373, 0.656], ["Y", 0.9018, 0.4238, 0.7943], ["O", 0.4959, 0.4886, 0.6547], ["Y", 0.6854, 0.9402, 0.8736], ["O", 0.5066, 0.796, 0.9037], ["O", 0.8564, 0.0751, 0.7142], ["O", 0.6098, 0.6927, 0.8539], ["Y", 0.0254, 0.8387, 0.6833], ["O", 0.9835, 0.9775, 0.7825], ["Y", 0.871, 0.9214, 0.7416], ["O", 0.5894, 0.0632, 0.8618], ["O", 0.1833, 0.8474, 0.958], ["O", 0.9918, 0.553, 0.9588], ["O", 0.8493, 0.5928, 0.7771], ["O", 0.68, 0.2622, 0.7883], ["Y", 0.3201, 0.4648, 0.6819], ["O", 0.6552, 0.3108, 0.9609], ["Y", 0.0619, 0.1569, 0.6868], ["Y", 0.9901, 0.3928, 0.9334], ["O", 0.6009, 0.4955, 0.7196], ["O", 0.395, 0.0152, 0.9129], ["O", 0.492, 0.9715, 0.9614], ["O", 0.8256, 0.1582, 0.8987], ["O", 0.0224, 0.9975, 0.6556], ["Y", 0.626, 0.1403, 0.9324], ["O", 0.1967, 0.4683, 0.903], ["O", 0.0896, 0.7094, 0.7144], ["O", 0.9362, 0.4244, 0.7439], ["O", 0.4997, 0.2227, 0.6483], ["O", 0.2769, 0.7547, 0.8667], ["Y", 0.6681, 0.654, 0.6787], ["O", 0.7656, 0.637, 0.9605], ["O", 0.4773, 0.9009, 0.7925], ["O", 0.3309, 0.2095, 0.9579], ["O", 0.2842, 0.4168, 0.7502], ["Ti", 0.2742, 0.2115, 0.8425], ["Y", 0.5847, 0.7777, 0.8061], ["Y", 0.9338, 0.1201, 0.8086], ["O", 0.0946, 0.3708, 0.7078], ["Y", 0.9628, 0.7317, 0.9398], ["O", 0.0832, 0.0141, 0.7191], ["Y", 0.5725, 0.7001, 0.9386], ["Y", 0.8529, 0.289, 0.7024], ["O", 0.6617, 0.8043, 0.7609], ["Y", 0.6615, 0.9763, 0.6854], ["Y", 0.2904, 0.3737, 0.9326]]}, "definitions": "The barrier for holes is the channel's valence edge less the insulator's, and that for electrons is the insulator's conduction edge less the channel's. By our own rule, the glass's valence edge passes over one filled level for every 20 anions, which in oxides usually puts it 0.2 to 0.7 eV under the highest, and with nitrogen can put it further. Its conduction edge passes over up to as many empty levels that are spread over fewer than ten atoms.", "run_times": ["r²SCAN and HSE06 on the channel's crystal (4 atoms): 11 s on 16 vCPUs (Intel Xeon).", "melt, quench and vibrations of the glass with PET-MAD, 6 runs (102 atoms): 833 to 969 s each on 4 vCPUs (Intel Xeon).", "r²SCAN relaxation of the glass in the DFT code, 6 runs (102 atoms): 126 to 508 s each on 16 vCPUs (AMD EPYC, Intel Xeon).", "levels of the glass in the DFT code, once with HSE06 and twice with dielectric-dependent PBE0, 6 runs (102 atoms): 222 to 388 s each on 16 vCPUs (AMD EPYC, Intel Xeon).", "melt and quench of the insulator on the channel with PET-MAD, 10 runs (279 atoms): 524 to 1,206 s each on 16 vCPUs (AMD EPYC, Intel Xeon).", "r²SCAN relaxation of the stack in the DFT code, 10 runs (369 atoms): 256 to 1,077 s each on 16 vCPUs (AMD EPYC, Intel Xeon)."]}